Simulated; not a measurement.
{"formula": "CaBi2NbO8", "space_group": "Cmmm", "property": "electric field gradients and quadrupole couplings", "method": {"name": "r²SCAN", "program": "dft", "known_error": "In our tests on 74 crystals, 83 quadrupole couplings of various elements lay typically 10% from the measured ones, and within 25% four times in five, though small ones can be far off."}, "notes": ["The gradients are for atoms at rest. Vzz is the tensor's principal value of largest size. A coupling is the size of eQVzz/h, for the isotope's tabulated quadrupole moment Q (Stone, IAEA, INDC(NDS)-0833, 2021, and for Bi arXiv:2503.19488). A site's number counts its element's sites in the structure's order. The gradients are calculated with harder PAW data than usual, which can change the gradients at elements other than Bi by about a tenth.", "Spin–orbit coupling is left out, which can move the gradients at and beside Bi. In our tests it moved some heavy elements' by next to nothing, and Bi's in Bi₂Se₃ by over half."], "caution": "Some of these results are doubtful; see the notes after them.", "values": {"sites": {"Ca": {"Vzz_1e21_V_per_m2": 4.03, "asymmetry": 0.33, "isotope": "43Ca", "quadrupole_coupling_size_MHz": 3.98, "highest_NQR_line_MHz": 0.843}, "Bi": {"Vzz_1e21_V_per_m2": 16.5, "asymmetry": 0.65, "Vzz_axis": "along b", "isotope": "209Bi", "quadrupole_coupling_size_MHz": 169, "highest_NQR_line_MHz": 27.1}, "Nb": {"Vzz_1e21_V_per_m2": 12.4, "asymmetry": 0.29, "isotope": "93Nb", "quadrupole_coupling_size_MHz": 95.8, "highest_NQR_line_MHz": 15.9}, "O1": {"Vzz_1e21_V_per_m2": 13.7, "asymmetry": 0.36, "isotope": "17O", "quadrupole_coupling_size_MHz": 8.51, "highest_NQR_line_MHz": 2.49}, "O2": {"Vzz_1e21_V_per_m2": -10.9, "asymmetry": 0.6, "isotope": "17O", "quadrupole_coupling_size_MHz": 6.75, "highest_NQR_line_MHz": 1.91}, "O3": {"Vzz_1e21_V_per_m2": 8.2, "asymmetry": 0.09, "isotope": "17O", "quadrupole_coupling_size_MHz": 5.08, "highest_NQR_line_MHz": 1.52}}}, "structure": {"cell": {"a": 6.92, "b": 7.103, "c": 6.762}, "sites": [["Ca", "2a", 0, 0, 0], ["Bi", "4l", 0, 0.5, 0.252], ["Nb", "2d", 0, 0, 0.5], ["O", "4i", 0, 0.3172, 0], ["O", "4j", 0, 0.2935, 0.5], ["O", "8o", 0.19, 0, 0.2846]], "relaxed_in": "r²SCAN", "starting_structure": "a calculated one from the Alexandria database"}, "ground_state": {"method": "r²SCAN", "program": "dft", "energy_above_hull_meV_per_atom": 89, "magnetic_order": "none"}, "notes_on_the_results": {"notes": ["By Löwdin's projections, Bi's p orbital along the axis of Vzz holds 0.51 electrons, and the two across it 0.55 each on average. These counts move charge from anions to cations, so they compare only between sites with like neighbours, and to about 0.03 electron. In our tests an imbalance of under 0.2 electron followed the gradient poorly.", "At Ca, Nb, O1, O2 and O3, a coarser mesh of k-points may change the gradient by up to a quarter, or by 0.04 × 10²¹ V/m² where it is small.", "The remaining notes are on the crystal's structure and ground state.", "By the formula's charges, its Bi has a partly filled s shell, so in the real crystal those ions may split into two valences and open a gap. In our tests BaBiO₃, SrBiO₃ and BiO₂ were metals with one Bi site, but had gaps in lower forms with two."]}, "run_times": {"this_property": ["r²SCAN single point with electric field gradients (12 atoms, 1,134 k-points, 800 eV cutoff): 37 s on 16 vCPUs (Intel Xeon).", "r²SCAN single point with electric field gradients (12 atoms, 500 k-points, 800 eV cutoff): 81 s on 4 vCPUs (Intel Xeon).", "r²SCAN single point (12 atoms, 500 k-points): 48 s on 4 vCPUs (Intel Xeon).", "Together these used 18 vCPU-minutes."]}}